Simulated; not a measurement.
{"formula": "TlAgRuF6", "space_group": "C2", "property": "effective masses", "method": {"name": "r²SCAN without spin–orbit coupling or phonons, as the bare bands' conductivity masses, averaged over each edge's carriers at 300 K", "program": "The DFT code and BoltzTraP2 26.3.1"}, "notes": ["A carrier's mass is the harmonic mean over directions.", "The distance to the next band is the least at one k-point, among the states within 0.1 eV of the edge.", "Spin–orbit coupling on its heavy atoms can change the masses markedly.", "The moments are held in their order, which a real crystal may have lost at 300 K. Another order, even of nearly the same energy, can halve or double a heavy mass.", "Values are capped at 50 mₑ. A heavier mass is only rough, and the interpolation's noise can make it far too light.", "The remaining notes are on the crystal's structure and ground state.", "The magnetic orders were compared without spin–orbit coupling, which is strong on Ru, and can change which is lowest.", "r²SCAN can choose the wrong magnetic order, or give one to a crystal that really has none."], "caution": "Some of these results are doubtful; see the notes after them.", "structure": {"cell": {"a": 6.349, "b": 9.665, "c": 5.32, "beta": 92.32}, "sites": [["Tl", "2a", 0, 0, 0], ["Ag", "2b", 0, 0.7053, 0.5], ["Ru", "2b", 0, 0.3403, 0.5], ["F", "4c", 0.1394, 0.4862, 0.6859], ["F", "4c", 0.1496, 0.199, 0.6885], ["F", "4c", 0.2328, 0.3327, 0.272]], "relaxed_in": "r²SCAN", "starting_structure": "a calculated one from the Alexandria database"}, "values": {"electron_mass_mₑ": "over 50", "electron_masses_by_direction_mₑ": {"at 11° from c": "over 50", "along b": "over 50", "at 11° from the normal to the bc plane": "over 50"}, "electron_density_of_states_mass_mₑ": 27, "effective_density_of_conduction_states_at_300_K_per_cm3": 3.6e+21, "distance_to_the_next_conduction_band_of_its_spin_eV": 0.0, "hole_mass_mₑ": 12, "hole_masses_by_direction_mₑ": {"along a": 4.4, "normal to the ab plane": "over 50", "along b": "over 50"}, "hole_density_of_states_mass_mₑ": 12, "effective_density_of_valence_states_at_300_K_per_cm3": 1e+21, "distance_to_the_next_valence_band_of_its_spin_eV": 0.64}, "ground_state": {"method": "r²SCAN", "program": "dft", "energy_above_hull_meV_per_atom": 29, "magnetic_order": "antiferromagnetic"}, "notes_on_the_results": {"notes": ["Electrons: 60 mₑ at 11° from c, 81 along b and 130 at 11° from the normal to the bc plane, with a harmonic mean of 82. Their density-of-states mass, with all bands and valleys, is 27.2 mₑ. At the edge's own wavevector, the next band of its spin lies 0.03 eV higher. Among the states within 0.1 eV of the edge, that vertical distance falls to zero.", "Holes: 4.38 mₑ along a, 140 normal to the ab plane and 170 along b, with a harmonic mean of 12.4. Their density-of-states mass, with all bands and valleys, is 12.0 mₑ. At the edge's own wavevector, the next band of its spin lies 0.64 eV lower. Among the states within 0.1 eV of the edge, that vertical distance is no smaller.", "The gap of these bands, 0.68 eV, is well under HSE06's, 2.45, so their edges may be other states than the real ones, or have other shapes.", "The magnetic cell is twice as large as the crystal's primitive cell. That folds the bands, so the next band can be the same one, brought from another wavevector.", "The remaining notes are on the crystal's structure and ground state.", "The crystal's relaxation began in space group P312 with 9 atoms in the primitive cell, and didn't keep that symmetry.", "Without a U, the gap in r²SCAN of a compound with moments on an open d shell can be several times too narrow."], "on_the_method": {"known_error": "We have no test on magnets or on bands as narrow as its electrons' and holes', whose masses depend strongly on the functional, and whose real carriers often hop as small polarons."}}, "run_times": {"this_property": ["r²SCAN single point with band energies, 4 runs (18 atoms, 144 k-points, spin-polarised): from 65 s (bands at 56 k-points) to 4.3 min (bands at 320 k-points) on 16 vCPUs (Intel Xeon), summing to 11 min.", "BoltzTraP2, band interpolation and Boltzmann transport (18 atoms, 6 bands, 249 irreducible k-points): 4 s on 4 vCPUs (Intel Xeon).", "Together these used 3.1 vCPU-hours."]}}